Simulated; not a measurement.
{"material": "amorphous Sn₅₃Zn₂₂Si₁₅In₁₀ oxide", "nominal_atomic_percent": {"In": 3.66, "O": 63.37, "Si": 5.49, "Sn": 19.41, "Zn": 8.06}, "how_its_cells_were_made": "The learned potential PET-MAD-S 1.6 cooled 6 melts of about 100 atoms (starting temperature 3400 to 3800 K) at 74 to 84 K/ps, with its pressure corrected to DFT's, to 45% of their starting temperature, and then to 300 K in a few ps. VASP, in r²SCAN+rVV10 without spin, then relaxed each glass's atoms and volume at 0 K. Springs kept the hot anions from pairing. So fast a quench leaves more disorder than a real glass has, and the composition may really crystallise or unmix.", "cell": "Number 5 of 6. One cell's values scatter about the glass's.", "atoms_in_the_cell": {"In": 4, "O": 62, "Si": 5, "Sn": 19, "Zn": 8}, "structure": {"method": "A learned potential's quench, last relaxed in r²SCAN+rVV10 by our DFT code.", "cubic_cell_side_angstrom": 10.597, "positions_angstrom": {"In": [[1.49, 1.31, 6.06], [7.03, 5.37, 1.55], [9.91, 5.93, 0.05], [8.6, 8.68, 8.22]], "O": [[0.32, 4.15, 10.22], [6.77, 7.93, 8.93], [4.6, 1.62, 10.51], [10.31, 1.47, 0.55], [4.9, 5.37, 6.61], [2.69, 6.93, 5.75], [8.75, 6.97, 3.78], [7.59, 10.58, 7.02], [2.26, 10.48, 2.1], [1.49, 3.31, 6.84], [9.73, 1.37, 8.84], [7.42, 1.61, 1.24], [7.16, 4.97, 7.93], [8.11, 10.32, 9.74], [6.27, 6.36, 4.52], [5.34, 3.43, 4.36], [3.08, 5.62, 3.32], [7.88, 4.53, 10.43], [7.68, 0.97, 3.76], [8.27, 6.99, 0.9], [4.48, 8.74, 3.3], [2.57, 2.69, 9.58], [7.87, 7.06, 6.47], [2.27, 5.29, 8.3], [5.14, 8.26, 6.54], [1.49, 0.99, 8.14], [0.15, 7.47, 1.45], [10.58, 9.53, 9.42], [10.25, 2.43, 3.07], [5.66, 6.8, 1.26], [7.06, 2.38, 9.05], [9.41, 6.8, 8.81], [6.86, 2.63, 6.33], [2.64, 9.8, 10.04], [9.57, 3.71, 7.8], [3.97, 1.04, 7.03], [5.08, 1.03, 2.64], [5.39, 9.71, 0.7], [1.65, 10.05, 5.25], [0.94, 4.72, 4.51], [9.79, 9.05, 6.47], [7.36, 9.22, 2.12], [1.93, 8.83, 7.72], [0.79, 7.89, 4.03], [7.32, 8.93, 4.79], [5.38, 3.88, 1.65], [8.54, 4.69, 5.44], [9.59, 9.94, 1.06], [2.78, 2.13, 4.55], [2.97, 5.33, 0.23], [0.21, 6.38, 6.54], [2.59, 3.02, 1.8], [7.81, 4.01, 2.95], [5.26, 10.43, 8.83], [4.07, 7.1, 9.17], [5.42, 0.24, 5.08], [5.28, 4.32, 9.54], [9.79, 10.0, 3.55], [10.56, 5.0, 2.15], [2.7, 7.55, 1.61], [9.74, 1.42, 5.95], [1.53, 7.34, 9.79]], "Si": [[2.74, 6.25, 9.49], [9.73, 0.22, 10.14], [1.49, 8.89, 9.24], [7.58, 7.29, 4.87], [6.84, 4.02, 9.3]], "Sn": [[5.52, 10.17, 6.9], [5.53, 6.78, 7.89], [9.1, 5.59, 7.27], [9.67, 4.21, 3.82], [3.6, 9.23, 1.37], [8.79, 10.38, 5.3], [3.36, 0.89, 8.96], [6.44, 4.49, 5.68], [8.39, 2.01, 7.44], [6.05, 9.97, 3.38], [1.85, 5.22, 6.36], [1.33, 6.49, 2.76], [3.92, 3.52, 0.25], [6.39, 0.69, 10.31], [9.15, 0.95, 2.23], [9.12, 8.29, 2.23], [0.71, 2.88, 8.72], [1.07, 8.26, 6.03], [6.37, 2.55, 2.81]], "Zn": [[4.07, 6.14, 1.78], [4.37, 7.35, 4.81], [1.2, 9.71, 3.42], [0.68, 3.14, 1.27], [2.62, 3.82, 3.67], [4.57, 1.97, 5.42], [3.16, 1.39, 2.76], [6.6, 8.14, 0.3]]}}, "density": {"method": "The volume that VASP's r²SCAN+rVV10 gave after the learned potential's quench.", "known_error": "It was 4% from the measured density (root mean square) in 45 oxide glasses and dense films.", "g_per_cm3": 6.1}, "thermal_conductivity": {"method": "Calculated by the harmonic theory of Allen and Feldman, in r²SCAN+rVV10 without spin, by our plane-wave PAW DFT code. That relaxed the cell's atoms again at its volume, to 0.003 eV/Å, and found its force constants by perturbation theory, at 500 eV and Γ. They were interpolated to 4×4×4 wavevectors, with the long-ranged forces of the Born charges. A mode's diffusivity sums its couplings to the others by the heat flux, and we gave that sum's delta function a Gaussian's standard deviation of 1.2 meV, which is four spacings of the lower half of the modes. The modes have Bose–Einstein statistics, and the structure is frozen at every temperature. Anharmonicity, the long free paths of sound waves, any electrons' heat and a film's interfaces are left out.", "known_error": "It usually reads low, and it failed its check on films. For about 55 bulk oxide glasses at room temperature, it gave a median 0.8 of the measured value, and 0.65 to 1.1 for eight in ten. About a quarter of those were measured as diffusivities, which we multiplied by our own heat capacities. For 19 oxide and nitride films the median was 0.8 too, but that range was 0.5 to 1.6, and it predicted the changes between one laboratory's films no better than assuming none. In–Zn and In–Ga–Zn oxides read 0.45 to 0.75, and no oxide of Hf or Zr could be checked. Other temperatures are nearly unchecked, and the cold values can be much lower still, as Si₃N₄'s was at 100 K.", "at_300_k_w_per_m_k": 0.774, "along_x_y_and_z_at_300_k_w_per_m_k": [0.729, 0.795, 0.798], "by_temperature_w_per_m_k": {"100 K": 0.426, "150 K": 0.565, "200 K": 0.66, "250 K": 0.727, "300 K": 0.774, "400 K": 0.832, "500 K": 0.864, "600 K": 0.884}}, "dielectric_response": {"method": "Perturbation theory in r²SCAN+rVV10 by our DFT code, on a shifted 2×2×2 mesh, with the ions' part from the harmonic modes at Γ. One soft mode can dominate that part in a cell.", "known_error": "These weren't themselves checked against measurements. In 356 oxide cells both constants were a median 2% above those of a method in VASP, whose static constant erred by about 25% against measured oxides. That one was 1.6 to 1.8 times too high for five of nine films with much La or Zr, and only 0.4 to 0.6 of the four highest measured constants, those of Nb₂O₅, SrTa₂O₆, LaLuO₃ and a bismuth borate.", "electronic_dielectric_constant": 4.11, "static_dielectric_constant": 16.1, "mean_born_charges_e": {"In": 3.39, "O": -2.03, "Si": 3.5, "Sn": 4.08, "Zn": 2.18}}, "run_times": ["r²SCAN+rVV10 relaxation, perturbation theory with a field and Allen–Feldman sums in our DFT code (98 atoms): 591 s on 16 vCPUs (AMD EPYC)."]}